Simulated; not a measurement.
{"formula": "ThGeN", "space_group": "P2_1/m", "property": "orbital make-up of the electronic states", "method": {"name": "r²SCAN, with Löwdin's projections of the states", "program": "our DFT code", "known_error": "In our tests on 61 crystals, our DFT code and VASP agreed within 0.05 eV on a centre and 1 point on a share nine times in ten, but another choice of orbitals often changes a share by 10 to 60% of itself, and typically moves a centre by 0.1 eV, or by 0.3 for an early metal's d and 0.7 for a metal's p."}, "notes": ["Our DFT code projects the states on free atoms' orbitals, made orthogonal by Löwdin's method, and our own script averages over energy, so counts and shares are approximate.", "A shell's centre is the mean energy of the middle 80% of its filled states, over all its element's atoms, and its marks are the means around their 10% and 90% points. Its count includes its share of the bonds, so a formally empty shell has one too.", "What a shell has below the lowest energy that is counted, as in the 2s bands of N, O and F, is left out, so its count can be short.", "Energies are from the Fermi level, and states are counted down to −12 eV, or −17 for Ge 4s. A shell may have gaps between its marks, so its centre is a mean and needn't be a level. Weight in a distant band can pull a mark far out, and the centre too.", "Densities of states are of both spins, and are converged to about 5%, except beside narrow peaks and in dips. Those at the Fermi level are averaged over about 0.1 eV, so beside a steep edge they take in its tail.", "The rest of the states lies in shells that aren't named, such as most elements' outer s, or in no orbital, as between the atoms. Most metals' empty p shells aren't projected on, so their neighbours' counts and shares take in part of that weight.", "The d shell of Th is wide enough to take in part of the neighbours' states, so its weight in the filled states and at the Fermi level can be too high.", "The f shell of Th is empty in the free atom, so its count is mixed in from other states, and its weight in the filled states and at the Fermi level depends much on the projection.", "These states are calculated without spin–orbit coupling, which would split Th 5f and Th 6d."], "values": {"filled_shells": {"Th 6d": {"electrons_per_atom": 1.9, "centre_eV": -3.27, "lower_mark_eV": -7.5, "upper_mark_eV": -1.6}, "Th 5f": {"electrons_per_atom": 0.6, "centre_eV": -2.09, "lower_mark_eV": -4.0, "upper_mark_eV": -0.6}, "Ge 4s": {"electrons_per_atom": 1.4, "centre_eV": -8.33, "lower_mark_eV": -10.7, "upper_mark_eV": -3.9}, "Ge 4p": {"electrons_per_atom": 2.7, "centre_eV": -2.51, "lower_mark_eV": -7.0, "upper_mark_eV": -0.5}, "N 2p": {"electrons_per_atom": 3.8, "centre_eV": -2.73, "lower_mark_eV": -3.9, "upper_mark_eV": -1.4}}, "states_at_the_fermi_level_per_eV_per_atom": 0.35, "mean_states_per_eV_per_atom_in_ranges_from_the_fermi_level": {"−1.5 to 0 eV": 0.37, "−0.3 to 0 eV": 0.33, "0 to 0.3 eV": 0.29, "0 to 1.5 eV": 0.22}, "shares_at_the_fermi_level_percent": {"Ge 4p": 59, "Th 5f": 13, "Th 6d": 12, "N 2p": 9, "Ge 4s": 2, "the rest": 5}, "states_at_the_fermi_level_per_eV_per_atom_of_its_element": {"Th 6d": 0.12, "Th 5f": 0.14, "Ge 4s": 0.025, "Ge 4p": 0.61, "N 2p": 0.098}}, "structure": {"cell": {"a": 4.163, "b": 4.07, "c": 7.51, "beta": 105.42}, "sites": [["Th", "2e", 0.1742, 0.25, 0.3433], ["Ge", "2e", 0.4259, 0.25, 0.9085], ["N", "2e", 0.747, 0.25, 0.4966]], "relaxed_in": "r²SCAN", "starting_structure": "a calculated one from the Alexandria database"}, "ground_state": {"method": "r²SCAN", "program": "our DFT code", "energy_above_hull_meV_per_atom": 0, "magnetic_order": "none"}, "notes_on_the_results": {"notes": ["Within 1.5 eV of the Fermi level the density of states, per eV and atom and averaged over about 0.1 eV, is highest (0.71) at the lower end of that range. Within 1.5 eV of the Fermi level it is lowest (0.14) at the upper end of that range."]}, "run_times": {"this_property": ["Our DFT code, r²SCAN single point with density of states (6 atoms, 405 k-points, 2,304-point k-mesh for the density of states): 21 s on 16 vCPUs (Intel Xeon)."]}}